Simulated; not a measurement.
{"material": "amorphous Al₂Mg₂O₅ on Si₃Ge", "family": "amorphous insulators on silicon, germanium and other cubic channels", "design": {"channel": "Si3Ge", "host": "Mg", "guest": "Al", "share": 0.5, "nitrogen": 0}, "what": "one periodic stack of amorphous Al₂Mg₂O₅ and Si₃Ge(001), with two interfaces", "formula": "Al32Mg32Ge24O96Si64", "method": "A stack is periodic, with two abrupt interfaces on Si₃Ge(001), and has no native oxide, interlayer, hydrogen or fixed charge. The insulator has just enough extra anions to take the electrons of the faces' cut bonds. The channel is an unstrained, ordered cell of eight atoms, and not a random alloy. The insulator was melted and quenched between the faces by the learned potential PET-MAD, with every mass set to 25 u, under restraints that keep the channel whole, its back bonds free of anions, the anions apart and the film unpolarised. Then r²SCAN relaxed it for up to about eight steps at one k-point, with the channel's inner planes held, and lined up the two sides by the potentials at their atoms. The insulator's edges are medians over 6 cells of the glass alone, which PET-MAD quenched and r²SCAN relaxed. They are from PBE0 with 1/ε∞ of exact exchange, in one snapshot of PET-MAD's zero-point and 300 K vibrations. The channel's edges are HSE06's at r²SCAN's lattice, with the valence edge raised as spin–orbit coupling raises r²SCAN's. The code is our DFT code, but for the channel's lattice and spin–orbit shift and the glass's ε∞, which are VASP's.", "check_against_measurements": {"summary": "This method failed its check, against internal photoemission from one group on 12 channels and photoemission from seven groups on silicon. Between channels, a change in the insulator's conduction edge over the channel's valence edge was 0.68 eV off (root mean square), where 0.5 was allowed and predicting no change gives 0.70. A change of insulator was 0.69 eV off for electrons, against 0.64, and 0.87 for holes, against 0.92. Without silica, both were about twice as far off as predicting no change. Against internal photoemission, the conduction edges of insulators other than silica lay 0.5 eV too low on silicon, on average, and 0.5 eV too high on germanium. Barriers for holes were 0.7 eV too high on average, and Al₂O₃'s and HfO₂'s on silicon 0.9 to 2.3 eV too high. Nine of the alloy channels weren't compared, SiGe among them. The channel's gap, which the barrier for electrons subtracts, is unchecked, as are the density, the permittivity and the bonds.", "properties": {}}, "caveats": ["The potential feels no long-range field, and it sets where the ions near the interface end up, and so the interface's dipole. Melting eight pairs again in r²SCAN moved their mean barriers by up to 0.7 eV, and the standard errors leave that out.", "A stack has a gap if r²SCAN gives it over 0.3 eV at its one k-point. The others are averaged in, and the mean is unsound if they are the majority.", "By our own rule, a cell is partly crystallised if its cations' strongest Bragg peak is over half a perfect crystal's. Glassy ones have 0.15 to 0.4 of it, and some lie between.", "The hybrid's gaps of these glasses can miss those of real films by about 2 eV either way. Silica's is 9.9 eV against a measured 8.9 (Afanas'ev and Stesmans, 2000)."], "against_photoemission": "This very pair wasn't compared. In the check's Al₂O₃ on Si, the insulator's conduction edge over the channel's valence edge is 1.37 eV below the median of 4 series of measurements (whose values span 0.6 eV), and the barrier for holes is 1.87 eV above the median of 6 series of measurements (whose values span 1.0 eV). In the check's Al₂Hf₂O₇ on Si, the insulator's conduction edge over the channel's valence edge is 0.76 eV below one group's measured value, and the barrier for holes is 1.77 eV above one group's measured value. In the check's AlLaO₃ on Si, the insulator's conduction edge over the channel's valence edge is within 0.1 eV of one group's measured value, and the barrier for holes is 0.36 eV above what follows from that group's gap of the insulator. In the check's MgO on Si, the insulator's conduction edge over the channel's valence edge is 0.80 eV below one group's measured value, and the barrier for holes is 0.31 eV above what follows from that group's gap of the insulator. This design may miss by another amount.", "this_stack": {"electron_barrier_ev": 1.518, "hole_barrier_ev": 4.159, "r2scan_gap_at_one_k_point_ev": 0.932}, "mean_of_all_stacks": {"electron_barrier_ev": 1.688, "hole_barrier_ev": 3.988, "percent_with_a_gap": 100.0}, "partly_crystallised": false, "strongest_bragg_peak_of_the_cations": 0.166, "mean_atom_of_the_channel_faces": {"bonds_to_insulator_anions": 2.0, "bonds_to_insulator_cations": 0.062, "bonds_along_the_face": 0.0, "share_with_under_four_bonds": 0.0}, "largest_force_left_ev_angstrom": 0.114, "quench_ps": 13.8, "structure_from_learned_potential": {"lattice_angstrom": [[10.99, 0.0, 0.0], [0.0, 10.99, 0.0], [0.0, 0.0, 31.917]], "sites_fractional": [["Si", 0.9892, 0.0008, 0.4344], ["Si", 0.2419, 0.2291, 0.4211], ["Si", 0.9718, 0.504, 0.4379], ["Si", 0.2831, 0.7767, 0.4374], ["Si", 0.4821, 0.9939, 0.4292], ["Si", 0.7714, 0.2932, 0.4297], ["Si", 0.5078, 0.5146, 0.4364], ["Si", 0.7877, 0.7837, 0.436], ["Ge", 0.1174, 0.3859, 0.3925], ["Si", 0.3815, 0.1236, 0.381], ["Ge", 0.1267, 0.8743, 0.3939], ["Si", 0.3748, 0.6281, 0.3922], ["Ge", 0.6222, 0.3885, 0.3878], ["Si", 0.878, 0.1379, 0.3912], ["Ge", 0.6292, 0.8746, 0.3928], ["Si", 0.8774, 0.636, 0.3898], ["Si", 0.0019, 0.2552, 0.3458], ["Ge", 0.2471, 0.9953, 0.3437], ["Si", 0.0047, 0.7524, 0.3462], ["Ge", 0.2498, 0.5043, 0.3468], ["Si", 0.506, 0.2553, 0.3433], ["Ge", 0.7521, 0.0055, 0.347], ["Si", 0.5021, 0.7493, 0.3471], ["Ge", 0.7541, 0.5098, 0.3443], ["Si", 0.1236, 0.1264, 0.3013], ["Si", 0.3764, 0.3736, 0.3013], ["Si", 0.1236, 0.6264, 0.3013], ["Si", 0.3764, 0.8736, 0.3013], ["Si", 0.6236, 0.1264, 0.3013], ["Si", 0.8764, 0.3736, 0.3013], ["Si", 0.6236, 0.6264, 0.3013], ["Si", 0.8764, 0.8736, 0.3013], ["Si", 0.9986, 0.0014, 0.2592], ["Si", 0.2514, 0.2486, 0.2592], ["Si", 0.9986, 0.5014, 0.2592], ["Si", 0.2514, 0.7486, 0.2592], ["Si", 0.4986, 0.0014, 0.2592], ["Si", 0.7514, 0.2486, 0.2592], ["Si", 0.4986, 0.5014, 0.2592], ["Si", 0.7514, 0.7486, 0.2592], ["Ge", 0.1236, 0.3736, 0.2162], ["Si", 0.3764, 0.1264, 0.2162], ["Ge", 0.1236, 0.8736, 0.2162], ["Si", 0.3764, 0.6264, 0.2162], ["Ge", 0.6236, 0.3736, 0.2162], ["Si", 0.8764, 0.1264, 0.2162], ["Ge", 0.6236, 0.8736, 0.2162], ["Si", 0.8764, 0.6264, 0.2162], ["Si", 0.9986, 0.2486, 0.1722], ["Ge", 0.2514, 0.0014, 0.1722], ["Si", 0.9986, 0.7486, 0.1722], ["Ge", 0.2514, 0.5014, 0.1722], ["Si", 0.4986, 0.2486, 0.1722], ["Ge", 0.7514, 0.0014, 0.1722], ["Si", 0.4986, 0.7486, 0.1722], ["Ge", 0.7514, 0.5014, 0.1722], ["Si", 0.1236, 0.1264, 0.1291], ["Si", 0.3764, 0.3736, 0.1291], ["Si", 0.1236, 0.6264, 0.1291], ["Si", 0.3764, 0.8736, 0.1291], ["Si", 0.6236, 0.1264, 0.1291], ["Si", 0.8764, 0.3736, 0.1291], ["Si", 0.6236, 0.6264, 0.1291], ["Si", 0.8764, 0.8736, 0.1291], ["Si", 0.9966, 0.9999, 0.0849], ["Si", 0.252, 0.2501, 0.0866], ["Si", 0.0025, 0.4979, 0.0884], ["Si", 0.2489, 0.7546, 0.0857], ["Si", 0.5014, 0.9957, 0.0884], ["Si", 0.7488, 0.2517, 0.0861], ["Si", 0.4995, 0.496, 0.0867], ["Si", 0.7553, 0.7514, 0.088], ["Ge", 0.1239, 0.3764, 0.0434], ["Si", 0.3753, 0.1157, 0.0471], ["Ge", 0.1161, 0.871, 0.0388], ["Si", 0.3799, 0.6278, 0.0464], ["Ge", 0.6174, 0.3663, 0.0402], ["Si", 0.8738, 0.1317, 0.0427], ["Ge", 0.6344, 0.8805, 0.0448], ["Si", 0.8872, 0.6303, 0.048], ["Si", 0.0059, 0.2453, 0.0009], ["Ge", 0.2262, 0.0279, 0.9976], ["Si", 0.007, 0.7273, 0.9961], ["Ge", 0.23, 0.5311, 0.0013], ["Si", 0.5018, 0.2157, 0.0012], ["Ge", 0.7336, 0.0282, 0.9946], ["Si", 0.5291, 0.7304, 0.0084], ["Ge", 0.7472, 0.5217, 0.0053], ["O", 0.7123, 0.4619, 0.6172], ["Al", 0.9039, 0.4169, 0.9234], ["O", 0.9077, 0.03, 0.7178], ["O", 0.5659, 0.4593, 0.8434], ["O", 0.0344, 0.1878, 0.6453], ["Mg", 0.4757, 0.9179, 0.6106], ["O", 0.1399, 0.4158, 0.5891], ["Mg", 0.3039, 0.1249, 0.56], ["Al", 0.1618, 0.0938, 0.4937], ["Mg", 0.2846, 0.3532, 0.514], ["O", 0.5247, 0.6039, 0.6948], ["O", 0.0044, 0.8935, 0.8615], ["Mg", 0.5222, 0.437, 0.5363], ["O", 0.1424, 0.918, 0.6137], ["O", 0.5064, 0.9367, 0.9003], ["Mg", 0.5538, 0.2571, 0.7368], ["Al", 0.0757, 0.3972, 0.763], ["O", 0.2808, 0.4899, 0.9505], ["Al", 0.1488, 0.064, 0.64], ["Al", 0.2243, 0.7755, 0.6029], ["Al", 0.8985, 0.1255, 0.6203], ["Al", 0.2739, 0.4928, 0.6019], ["Mg", 0.2801, 0.2287, 0.7576], ["Al", 0.8876, 0.8951, 0.6851], ["O", 0.1102, 0.1504, 0.9834], ["O", 0.77, 0.7853, 0.8861], ["O", 0.7573, 0.8826, 0.7965], ["O", 0.1122, 0.6313, 0.9792], ["Mg", 0.4696, 0.6698, 0.585], ["O", 0.67, 0.4534, 0.7626], ["Al", 0.5861, 0.5416, 0.7976], ["Al", 0.9843, 0.849, 0.6025], ["O", 0.8027, 0.4096, 0.8814], ["O", 0.2964, 0.6424, 0.6258], ["Al", 0.0725, 0.0312, 0.8416], ["O", 0.3298, 0.778, 0.8975], ["O", 0.0033, 0.5792, 0.4791], ["O", 0.4757, 0.4299, 0.4775], ["O", 0.4145, 0.2588, 0.5405], ["O", 0.3846, 0.5109, 0.5635], ["O", 0.3916, 0.1913, 0.7028], ["Mg", 0.6436, 0.3418, 0.8808], ["Mg", 0.078, 0.9551, 0.7439], ["O", 0.1047, 0.797, 0.7806], ["Al", 0.3333, 0.0318, 0.7033], ["O", 0.5709, 0.7675, 0.6239], ["Al", 0.303, 0.7047, 0.85], ["Mg", 0.3705, 0.4179, 0.8147], ["Al", 0.3602, 0.3584, 0.9311], ["O", 0.2713, 0.9977, 0.5179], ["O", 0.8978, 0.3487, 0.7192], ["O", 0.2556, 0.6737, 0.7201], ["Mg", 0.9307, 0.6939, 0.5199], ["O", 0.8819, 0.8964, 0.4439], ["O", 0.9313, 0.8664, 0.5502], ["O", 0.515, 0.2617, 0.6247], ["O", 0.3464, 0.5505, 0.8646], ["O", 0.0096, 0.0321, 0.488], ["O", 0.1513, 0.1207, 0.4397], ["O", 0.8894, 0.5813, 0.5669], ["Al", 0.9187, 0.5008, 0.7018], ["Mg", 0.7141, 0.7632, 0.747], ["Al", 0.6409, 0.5027, 0.7094], ["O", 0.3702, 0.7992, 0.8106], ["O", 0.9603, 0.3742, 0.8024], ["O", 0.5605, 0.6621, 0.9055], ["Mg", 0.5464, 0.8177, 0.6857], ["Al", 0.4761, 0.7916, 0.9184], ["O", 0.056, 0.1555, 0.8749], ["Al", 0.7699, 0.4768, 0.5657], ["O", 0.9993, 0.5041, 0.6537], ["O", 0.6132, 0.1773, 0.8657], ["O", 0.6582, 0.6817, 0.8074], ["Al", 0.7583, 0.2392, 0.5234], ["O", 0.5278, 0.8138, 0.5183], ["O", 0.925, 0.7824, 0.9598], ["O", 0.7391, 0.8334, 0.6917], ["O", 0.6904, 0.1791, 0.7771], ["O", 0.5102, 0.0476, 0.5703], ["Al", 0.6682, 0.3217, 0.6394], ["O", 0.257, 0.0234, 0.9438], ["Mg", 0.3974, 0.7037, 0.7558], ["Mg", 0.1103, 0.3148, 0.8527], ["O", 0.6418, 0.5713, 0.5413], ["Al", 0.5616, 0.1574, 0.8142], ["O", 0.1656, 0.2199, 0.5281], ["O", 0.7748, 0.0017, 0.9419], ["O", 0.816, 0.5245, 0.9541], ["O", 0.6383, 0.3017, 0.553], ["O", 0.3192, 0.2682, 0.462], ["O", 0.3912, 0.2627, 0.973], ["O", 0.5264, 0.0655, 0.4715], ["Mg", 0.566, 0.8564, 0.8032], ["Mg", 0.1786, 0.5545, 0.9022], ["O", 0.9113, 0.6693, 0.8257], ["O", 0.5072, 0.4056, 0.918], ["O", 0.3829, 0.8918, 0.4477], ["O", 0.2783, 0.1518, 0.6218], ["Mg", 0.9892, 0.1917, 0.7078], ["O", 0.2366, 0.0002, 0.8437], ["Mg", 0.7298, 0.694, 0.6475], ["Mg", 0.3515, 0.5769, 0.6811], ["Mg", 0.604, 0.9845, 0.52], ["O", 0.0335, 0.4552, 0.892], ["Mg", 0.0284, 0.2986, 0.5582], ["O", 0.9586, 0.1255, 0.5689], ["O", 0.7707, 0.7435, 0.4868], ["O", 0.1486, 0.6709, 0.8549], ["Al", 0.9772, 0.6075, 0.6117], ["O", 0.2935, 0.0295, 0.7577], ["O", 0.5837, 0.6286, 0.4545], ["Mg", 0.3274, 0.9572, 0.8946], ["O", 0.01, 0.0555, 0.7918], ["O", 0.7681, 0.2024, 0.6314], ["Mg", 0.8324, 0.0365, 0.7752], ["O", 0.2038, 0.3604, 0.7984], ["O", 0.7792, 0.5836, 0.7], ["O", 0.0353, 0.5489, 0.7396], ["O", 0.9146, 0.9697, 0.6347], ["O", 0.3054, 0.4064, 0.6511], ["Al", 0.7816, 0.7591, 0.833], ["O", 0.9409, 0.3087, 0.9617], ["O", 0.4362, 0.5506, 0.7807], ["Mg", 0.9186, 0.4975, 0.8435], ["O", 0.2564, 0.2995, 0.8957], ["O", 0.2668, 0.7459, 0.4873], ["O", 0.3517, 0.8188, 0.5724], ["Al", 0.6255, 0.689, 0.5025], ["Mg", 0.1642, 0.1663, 0.9217], ["O", 0.0115, 0.8082, 0.7067], ["O", 0.6408, 0.6447, 0.989], ["O", 0.4504, 0.2586, 0.789], ["Mg", 0.1142, 0.3608, 0.6537], ["O", 0.8971, 0.7373, 0.6318], ["Al", 0.3407, 0.9623, 0.8042], ["O", 0.6204, 0.3531, 0.691], ["Al", 0.3566, 0.8541, 0.5153], ["Al", 0.1037, 0.7012, 0.7348], ["O", 0.8738, 0.3914, 0.4464], ["O", 0.458, 0.7997, 0.9723], ["O", 0.6948, 0.2594, 0.4727], ["Al", 0.3743, 0.2563, 0.6517], ["O", 0.1343, 0.2996, 0.7216], ["O", 0.1742, 0.0316, 0.6922], ["Mg", 0.4965, 0.2443, 0.4742], ["Mg", 0.8033, 0.3305, 0.7715], ["Al", 0.5291, 0.2043, 0.574], ["O", 0.423, 0.9433, 0.6699], ["O", 0.7615, 0.075, 0.5252], ["Mg", 0.6246, 0.0574, 0.9104], ["Al", 0.0428, 0.7628, 0.83], ["O", 0.6042, 0.1314, 0.9762], ["O", 0.0865, 0.7085, 0.5889], ["Mg", 0.8919, 0.888, 0.9116], ["O", 0.8597, 0.35, 0.5426], ["Mg", 0.7292, 0.669, 0.9289], ["Al", 0.4939, 0.5327, 0.8856], ["O", 0.4917, 0.0136, 0.8116], ["O", 0.5382, 0.8094, 0.7457], ["Al", 0.9097, 0.0146, 0.5322]]}, "structure_after_r2scan": {"lattice_angstrom": [[10.99, 0.0, 0.0], [0.0, 10.99, 0.0], [0.0, 0.0, 31.917]], "sites_fractional": [["Si", 0.9799, 0.9822, 0.4314], ["Si", 0.2356, 0.2272, 0.4249], ["Si", 0.9713, 0.4947, 0.4335], ["Si", 0.285, 0.7629, 0.4342], ["Si", 0.4752, 0.9892, 0.4277], ["Si", 0.7779, 0.2792, 0.4253], ["Si", 0.5126, 0.498, 0.4337], ["Si", 0.7774, 0.7692, 0.4327], ["Ge", 0.1168, 0.3781, 0.3913], ["Si", 0.3781, 0.1281, 0.3829], ["Ge", 0.1263, 0.8647, 0.3932], ["Si", 0.3764, 0.6144, 0.3909], ["Ge", 0.6271, 0.3778, 0.3857], ["Si", 0.8832, 0.1286, 0.3881], ["Ge", 0.6234, 0.8706, 0.3917], ["Si", 0.8748, 0.6286, 0.3875], ["Si", 0.0019, 0.2516, 0.3441], ["Ge", 0.2462, 0.9955, 0.3445], ["Si", 0.0015, 0.7491, 0.345], ["Ge", 0.2479, 0.4993, 0.3454], ["Si", 0.5031, 0.2522, 0.3427], ["Ge", 0.7502, 0.001, 0.346], ["Si", 0.4986, 0.7443, 0.3463], ["Ge", 0.7524, 0.5059, 0.3427], ["Si", 0.1236, 0.1264, 0.3013], ["Si", 0.3764, 0.3736, 0.3013], ["Si", 0.1236, 0.6264, 0.3013], ["Si", 0.3764, 0.8736, 0.3013], ["Si", 0.6236, 0.1264, 0.3013], ["Si", 0.8764, 0.3736, 0.3013], ["Si", 0.6236, 0.6264, 0.3013], ["Si", 0.8764, 0.8736, 0.3013], ["Si", 0.9986, 0.0014, 0.2592], ["Si", 0.2514, 0.2486, 0.2592], ["Si", 0.9986, 0.5014, 0.2592], ["Si", 0.2514, 0.7486, 0.2592], ["Si", 0.4986, 0.0014, 0.2592], ["Si", 0.7514, 0.2486, 0.2592], ["Si", 0.4986, 0.5014, 0.2592], ["Si", 0.7514, 0.7486, 0.2592], ["Ge", 0.1236, 0.3736, 0.2162], ["Si", 0.3764, 0.1264, 0.2162], ["Ge", 0.1236, 0.8736, 0.2162], ["Si", 0.3764, 0.6264, 0.2162], ["Ge", 0.6236, 0.3736, 0.2162], ["Si", 0.8764, 0.1264, 0.2162], ["Ge", 0.6236, 0.8736, 0.2162], ["Si", 0.8764, 0.6264, 0.2162], ["Si", 0.9986, 0.2486, 0.1722], ["Ge", 0.2514, 0.0014, 0.1722], ["Si", 0.9986, 0.7486, 0.1722], ["Ge", 0.2514, 0.5014, 0.1722], ["Si", 0.4986, 0.2486, 0.1722], ["Ge", 0.7514, 0.0014, 0.1722], ["Si", 0.4986, 0.7486, 0.1722], ["Ge", 0.7514, 0.5014, 0.1722], ["Si", 0.1236, 0.1264, 0.1291], ["Si", 0.3764, 0.3736, 0.1291], ["Si", 0.1236, 0.6264, 0.1291], ["Si", 0.3764, 0.8736, 0.1291], ["Si", 0.6236, 0.1264, 0.1291], ["Si", 0.8764, 0.3736, 0.1291], ["Si", 0.6236, 0.6264, 0.1291], ["Si", 0.8764, 0.8736, 0.1291], ["Si", 0.9957, 0.9993, 0.0847], ["Si", 0.25, 0.2517, 0.0865], ["Si", 0.0005, 0.5001, 0.088], ["Si", 0.2495, 0.7543, 0.0856], ["Si", 0.4998, 0.9969, 0.0881], ["Si", 0.7471, 0.252, 0.0857], ["Si", 0.4984, 0.4962, 0.086], ["Si", 0.7545, 0.753, 0.0877], ["Ge", 0.1204, 0.3768, 0.0425], ["Si", 0.3734, 0.1184, 0.047], ["Ge", 0.1178, 0.8715, 0.0387], ["Si", 0.3788, 0.6285, 0.0449], ["Ge", 0.616, 0.3664, 0.039], ["Si", 0.8698, 0.1295, 0.0423], ["Ge", 0.6314, 0.8804, 0.0441], ["Si", 0.8855, 0.6325, 0.0468], ["Si", 0.002, 0.2425, 0.0007], ["Ge", 0.2259, 0.0295, 0.998], ["Si", 0.0084, 0.7291, 0.9955], ["Ge", 0.2295, 0.5289, 0.0004], ["Si", 0.497, 0.2175, 0.0001], ["Ge", 0.7266, 0.0284, 0.9936], ["Si", 0.5281, 0.7315, 0.0067], ["Ge", 0.745, 0.5227, 0.0055], ["O", 0.6938, 0.419, 0.6077], ["Al", 0.8932, 0.4081, 0.9229], ["O", 0.8946, 0.0075, 0.7182], ["O", 0.5601, 0.4459, 0.8381], ["O", 0.0243, 0.1597, 0.6449], ["Mg", 0.4699, 0.8966, 0.6107], ["O", 0.1547, 0.3867, 0.5765], ["Mg", 0.2876, 0.0898, 0.5603], ["Al", 0.1544, 0.0595, 0.4925], ["Mg", 0.2468, 0.3253, 0.5243], ["O", 0.5225, 0.5864, 0.6881], ["O", 0.9893, 0.8888, 0.8585], ["Mg", 0.5223, 0.4214, 0.5345], ["O", 0.1345, 0.8915, 0.6131], ["O", 0.4952, 0.9241, 0.8938], ["Mg", 0.5427, 0.2282, 0.7331], ["Al", 0.0644, 0.378, 0.7614], ["O", 0.2719, 0.4893, 0.9479], ["Al", 0.1378, 0.0357, 0.64], ["Al", 0.2183, 0.7489, 0.6043], ["Al", 0.887, 0.0945, 0.6204], ["Al", 0.274, 0.4659, 0.6013], ["Mg", 0.2706, 0.2088, 0.7571], ["Al", 0.8785, 0.8736, 0.6863], ["O", 0.1075, 0.1482, 0.9832], ["O", 0.7619, 0.7738, 0.8864], ["O", 0.7449, 0.875, 0.7977], ["O", 0.1097, 0.6293, 0.9764], ["Mg", 0.4612, 0.6443, 0.5919], ["O", 0.6757, 0.4554, 0.7582], ["Al", 0.5802, 0.531, 0.793], ["Al", 0.9778, 0.8204, 0.6017], ["O", 0.7918, 0.4005, 0.8808], ["O", 0.2898, 0.6152, 0.6275], ["Al", 0.0624, 0.026, 0.8403], ["O", 0.3169, 0.7651, 0.8996], ["O", 0.0035, 0.5674, 0.4753], ["O", 0.4913, 0.4098, 0.4742], ["O", 0.3864, 0.2323, 0.5433], ["O", 0.3972, 0.4909, 0.5682], ["O", 0.3843, 0.1644, 0.7009], ["Mg", 0.6329, 0.3318, 0.8792], ["Mg", 0.0697, 0.9343, 0.7441], ["O", 0.094, 0.7768, 0.7799], ["Al", 0.323, 0.0065, 0.703], ["O", 0.5696, 0.7518, 0.6231], ["Al", 0.2874, 0.6949, 0.852], ["Mg", 0.363, 0.4089, 0.8096], ["Al", 0.3503, 0.3573, 0.9291], ["O", 0.2656, 0.9645, 0.5165], ["O", 0.8948, 0.3249, 0.7181], ["O", 0.2459, 0.657, 0.7199], ["Mg", 0.9251, 0.6697, 0.5174], ["O", 0.8702, 0.8835, 0.4379], ["O", 0.9277, 0.8374, 0.5489], ["O", 0.5074, 0.2311, 0.6225], ["O", 0.3434, 0.545, 0.8558], ["O", 0.0015, 0.004, 0.485], ["O", 0.1555, 0.1083, 0.4405], ["O", 0.8938, 0.5467, 0.5631], ["Al", 0.9148, 0.4725, 0.6965], ["Mg", 0.6974, 0.7638, 0.75], ["Al", 0.6363, 0.4834, 0.7044], ["O", 0.3562, 0.7885, 0.8121], ["O", 0.9494, 0.3663, 0.8009], ["O", 0.5499, 0.6526, 0.9006], ["Mg", 0.5328, 0.7858, 0.6854], ["Al", 0.4687, 0.7818, 0.9155], ["O", 0.0486, 0.1507, 0.8732], ["Al", 0.7693, 0.4499, 0.5607], ["O", 0.0014, 0.4678, 0.6486], ["O", 0.6017, 0.1671, 0.8641], ["O", 0.6444, 0.6732, 0.8074], ["Al", 0.7475, 0.205, 0.518], ["O", 0.5208, 0.7923, 0.5158], ["O", 0.9365, 0.7851, 0.9571], ["O", 0.7328, 0.806, 0.6928], ["O", 0.6811, 0.1678, 0.7754], ["O", 0.4964, 0.0202, 0.5683], ["Al", 0.6578, 0.2916, 0.6376], ["O", 0.2527, 0.021, 0.9436], ["Mg", 0.3792, 0.6935, 0.7582], ["Mg", 0.1083, 0.3132, 0.8539], ["O", 0.6516, 0.5466, 0.5351], ["Al", 0.5513, 0.1472, 0.8126], ["O", 0.1469, 0.1752, 0.5297], ["O", 0.7615, 0.9943, 0.9406], ["O", 0.8095, 0.5177, 0.9533], ["O", 0.6111, 0.2576, 0.5397], ["O", 0.2969, 0.28, 0.4672], ["O", 0.3889, 0.2652, 0.971], ["O", 0.5107, 0.0543, 0.4723], ["Mg", 0.5486, 0.8431, 0.8063], ["Mg", 0.1424, 0.5728, 0.9121], ["O", 0.8987, 0.6598, 0.8242], ["O", 0.4956, 0.4013, 0.913], ["O", 0.3771, 0.8819, 0.4401], ["O", 0.2674, 0.1225, 0.6221], ["Mg", 0.98, 0.1655, 0.7087], ["O", 0.2251, 0.9899, 0.8435], ["Mg", 0.725, 0.6782, 0.6466], ["Mg", 0.3448, 0.553, 0.6838], ["Mg", 0.5928, 0.9621, 0.5177], ["O", 0.0215, 0.4526, 0.8921], ["Mg", 0.0132, 0.2625, 0.5576], ["O", 0.9452, 0.0919, 0.5691], ["O", 0.7661, 0.7304, 0.4837], ["O", 0.1326, 0.6675, 0.8583], ["Al", 0.9729, 0.5786, 0.6089], ["O", 0.2813, 0.0107, 0.7571], ["O", 0.5808, 0.6183, 0.451], ["Mg", 0.3142, 0.9456, 0.8951], ["O", 0.005, 0.0476, 0.7893], ["O", 0.7572, 0.171, 0.6322], ["Mg", 0.8235, 0.0261, 0.7761], ["O", 0.1946, 0.3475, 0.7961], ["O", 0.7759, 0.5448, 0.687], ["O", 0.0274, 0.5269, 0.7349], ["O", 0.9058, 0.9391, 0.635], ["O", 0.2948, 0.3756, 0.6498], ["Al", 0.7694, 0.7491, 0.8334], ["O", 0.9378, 0.2995, 0.9598], ["O", 0.4339, 0.5317, 0.7717], ["Mg", 0.9074, 0.4874, 0.8428], ["O", 0.2486, 0.2904, 0.8948], ["O", 0.2731, 0.725, 0.4835], ["O", 0.346, 0.7898, 0.5737], ["Al", 0.6232, 0.6702, 0.4999], ["Mg", 0.1546, 0.1604, 0.9215], ["O", 0.0027, 0.787, 0.7056], ["O", 0.6374, 0.6429, 0.9865], ["O", 0.441, 0.2455, 0.7855], ["Mg", 0.1133, 0.3261, 0.6578], ["O", 0.89, 0.7056, 0.6282], ["Al", 0.3296, 0.952, 0.8046], ["O", 0.6095, 0.3313, 0.689], ["Al", 0.3525, 0.8241, 0.5173], ["Al", 0.0925, 0.6808, 0.7338], ["O", 0.8733, 0.3832, 0.4425], ["O", 0.4647, 0.8014, 0.9689], ["O", 0.7095, 0.2255, 0.4658], ["Al", 0.3671, 0.2267, 0.6495], ["O", 0.1272, 0.2762, 0.7208], ["O", 0.1635, 0.0057, 0.6921], ["Mg", 0.4708, 0.2302, 0.48], ["Mg", 0.794, 0.3214, 0.7696], ["Al", 0.5111, 0.1775, 0.571], ["O", 0.4098, 0.9145, 0.6695], ["O", 0.7542, 0.0415, 0.5218], ["Mg", 0.6086, 0.0482, 0.9099], ["Al", 0.0294, 0.7538, 0.8298], ["O", 0.5953, 0.1286, 0.9743], ["O", 0.0839, 0.6807, 0.5886], ["Mg", 0.8805, 0.8826, 0.9111], ["O", 0.8459, 0.3144, 0.5402], ["Mg", 0.7137, 0.6533, 0.9268], ["Al", 0.4852, 0.5242, 0.8793], ["O", 0.4804, 0.0045, 0.8086], ["O", 0.5222, 0.7955, 0.7463], ["Al", 0.9017, 0.9843, 0.5304]]}, "definitions": "The barrier for holes is the channel's valence edge less the insulator's, and that for electrons is the insulator's conduction edge less the channel's. By our own rule, the glass's valence edge passes over one filled level for every 20 anions, which in oxides usually puts it 0.2 to 0.7 eV under the highest, and with nitrogen can put it further. Its conduction edge passes over up to as many empty levels that are spread over fewer than ten atoms.", "run_times": ["r²SCAN and HSE06 on the channel's crystal in our DFT code (8 atoms): 120 s on 16 vCPUs (Intel Xeon).", "melt, quench and vibrations of the glass with PET-MAD, 6 runs (126 atoms): 1,269 to 2,663 s each on 4 vCPUs (AMD EPYC, Intel Xeon).", "r²SCAN relaxation of the glass in our DFT code, 6 runs (126 atoms): 90 to 244 s each on 16 vCPUs (AMD EPYC, Intel Xeon).", "levels of the glass in our DFT code, once with HSE06 and twice with dielectric-dependent PBE0, 6 runs (126 atoms): 185 to 324 s each on 16 vCPUs (AMD EPYC).", "melt and quench of the insulator on the channel with PET-MAD, 10 runs (248 atoms): 538 to 3,860 s each on 16 vCPUs (AMD EPYC, Intel Xeon).", "r²SCAN relaxation of the stack in our DFT code, 10 runs (248 atoms): 122 to 525 s each on 16 vCPUs (AMD EPYC, Intel Xeon)."]}